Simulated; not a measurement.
{"formula": "MoO3", "space_group": "Pna2_1", "property": "point defect", "of": {"defect": "interstitial Mo"}, "method": {"name": "DD-RSH-CAM supercell at one k-point, with the atoms held where r²SCAN left them after a search in PBEsol, and corrected for its size", "program": "VASP 6.6.1, with our DFT code for the band gap and the permittivities, and pydefect 0.10.1 for the correction"}, "notes": ["Charges from +6 to +2 were calculated, in a supercell of 64 atoms whose images lie 10.6 Å apart. There, at one mean-value k-point, away from Γ, VASP relaxed 16 defect structures with PBEsol, and then, with r²SCAN, the best at each charge that the defect held. A relaxation stops, often at its first step in the second functional, once it is predicted to gain under 4 meV more in the first or 8 meV in the second, and that gain is counted. One that runs out of steps may have up to 50 meV left. The size correction (after Kumagai and Oba) uses a static permittivity of 10 to 125 by axis.", "Each charge's spin was chosen at a k-point that splits degenerate levels, and in PBEsol unless another came close there, so a higher one may be the true one. Only its likeliest places were calculated, so a lower one may have been missed. Only the nearest neighbours are listed, so longer bonds may be left out.", "The remaining notes are on the crystal's structure and ground state.", "The gap in r²SCAN is typically 20 to 30% too narrow, by our tests."], "caution": "Some of these results are doubtful; see the notes after them.", "structure": {"cell": {"a": 5.587, "b": 5.423, "c": 7.163}, "sites": [["Mo", "4a", 0.0834, 0.006, 0], ["O", "4a", 0.0083, 0.9309, 0.2479], ["O", "4a", 0.1987, 0.2867, 0.4594], ["O", "4a", 0.2488, 0.271, 0.0362]], "relaxed_in": "r²SCAN", "starting_structure": "a calculated one from the Materials Project"}, "values": {"host_band_gap_eV": 3.9, "stable_charges": null, "transition_levels": [{"charges": "+6/+5", "above_valence_band_eV": 2.73, "below_conduction_band_eV": 1.17}, {"charges": "+5/+4", "above_valence_band_eV": null, "below_conduction_band_eV": null}, {"charges": "+4/+3", "above_valence_band_eV": null, "below_conduction_band_eV": null}, {"charges": "+3/+2", "above_valence_band_eV": null, "below_conduction_band_eV": null}, {"charges": "+2/+1", "above_valence_band_eV": null, "below_conduction_band_eV": null}, {"charges": "+1/0", "above_valence_band_eV": null, "below_conduction_band_eV": null}]}, "ground_state": {"method": "r²SCAN", "program": "our DFT code", "energy_above_hull_meV_per_atom": 0, "magnetic_order": "none"}, "notes_on_the_results": {"notes": ["VASP then ran DD-RSH-CAM on three of the defect's structures and on the perfect cell, with the atoms held. Those are the states that were stable in r²SCAN or might become so, with any other spin that lay lowest in PBEsol but that neither of the two could hold, and the hybrid hasn't tested any other charge. The valence-band top is the perfect cell's highest level, moved by r²SCAN's step from its k-point to the true top, and the gap of 3.9 eV is DD-RSH-CAM's by our DFT code. DD-RSH-CAM's share of exact exchange falls from 100% at short range to 19% at long range, which is the inverse of the crystal's electronic permittivity, and is half way between at 0.4 Å. Where a band edge is made of d levels whose shell isn't full, DD-RSH-CAM's gap can be far too wide: by 1 to 3 eV in the monoxides from MnO to NiO (Liu et al., 2020, J. Phys.: Condens. Matter 32, 015502). In our tests it is 0.7 eV too wide in TiO₂, whose shell is empty, and in LiCoO₂, whose cobalt has no moment, it is 6.5 eV where HSE06 gives 4.2.", "As the Fermi level rises through the gap, the defect's charge seems to go from +6 to +5, then +4, then +3, then +2, then +1, then 0. (+6/+5) lies 2.73 eV above the valence-band top and 1.17 eV below the conduction-band bottom. (+5/+4) isn't settled: at a charge of +4, a further electron may well be held like the one before it, but this method can't show by how much. (+4/+3) isn't settled: at a charge of +4, a further electron may well be held like the one before it, but this method can't show by how much. (+3/+2) isn't settled: at a charge of +3, a further electron may well be held like the one before it, but this method can't show by how much. (+2/+1) isn't settled: at a charge of +2, a further electron may well be held like the one before it, but this method can't show by how much. (+1/0) isn't settled: at a charge of +1, a further electron may well be held like the one before it, but this method can't show by how much. It isn't known whether the defect can turn negative.", "Counting from the valence-band top, the study from r²SCAN's energies, in HSE06's gap of 3.1 eV, has (+6/+5) at 2.01 eV; (+5/+4) not settled; (+4/+3) not settled; (+3/+2) not settled; (+2/+1) not settled; (+1/0) not settled. That puts (+6/+5) 1.07 eV below HSE06's conduction-band bottom. That study's energy at a charge of +5 isn't plain r²SCAN's, whose self-interaction tends to spread a carrier. The trapped electron's energy is taken from its orbital, as calculated in the same structure without that carrier. Not all of that study's levels are settled.", "At a charge of +5, with one unpaired electron and 64% of the atoms' spin on one Mo, it has 5 O at 1.76 to 2.10 Å, and one O atom has moved 1.0 Å towards it. At a charge of +6, it has 5 O at 1.74 to 2.09 Å, and one O atom has moved 1.0 Å towards it.", "At a charge of +6, DD-RSH-CAM leaves a force of 2.5 eV/Å, net of any in the perfect cell, on an atom, so that state might gain up to some tenths of an eV by relaxing. With self-interaction taken out, the study in r²SCAN traps an electron 1.07 eV from the conduction-band bottom, at a charge of +5. Methods can differ by half an eV or more on such a carrier, even on one structure.", "At a charge of +4 at least one starting structure didn't settle, or rearranged the whole cell, and is left out. Where Mo has a partly filled d or f shell, its levels are less sure, since its structures and spins come from semilocal functionals, and a hybrid too can misplace such a shell. At a charge of +6 the correction for the cell's size is 2.6 eV. It takes the charge as a point, and hasn't been tested here at so high a charge, so what rests on that state is less sure than usual.", "The remaining notes are on the crystal's structure and ground state.", "The crystal's relaxation began in space group Pc with 16 atoms in the primitive cell, and ended within 0.03 Å of the higher symmetry of space group Pna2_1."], "on_the_method": {"known_error": "This sort of defect wasn't checked systematically, but donors' levels deeper than 0.1 eV were 0.4 eV from measured ones on average, and anion vacancies' 0.2 eV."}}, "run_times": {"this_property": ["Our DFT code, r²SCAN DFPT permittivity and Born charges with their ground state (16 atoms, 72 k-points, further k-points of its own for the field's response): 19 s on 16 vCPUs (AMD EPYC).", "Our DFT code, RPA@r²SCAN dielectric matrix at one q-point with its ground state (16 atoms, 2 k-points, 905 empty bands, 150 eV screening cutoff): 15 s on 16 vCPUs (AMD EPYC).", "Our DFT code, DD-RSH-CAM single point (16 atoms, 54 k-points): 59 s on 16 vCPUs (AMD EPYC).", "Our DFT code, DD-RSH-CAM's screened stand-in single point with band energies (16 atoms, 54 k-points, bands at 3 k-points): 92 s on 16 vCPUs (AMD EPYC).", "Our DFT code, r²SCAN single point (16 atoms, 48 k-points): 7 s on 4 vCPUs (AMD EPYC).", "Our DFT code, HSE06 single point with band energies (16 atoms, 54 k-points, bands at 3 k-points): 83 s on 16 vCPUs (AMD EPYC).", "Our DFT code, r²SCAN single point with band energies (16 atoms, 96 k-points, bands at 4 k-points): 16 s on 4 vCPUs (AMD EPYC).", "Our DFT code, r²SCAN DFPT Γ-point phonons, permittivity and Born charges with their ground state (16 atoms, 72 k-points, further k-points of its own for the field's response): 53 s on 16 vCPUs (AMD EPYC).", "Our DFT code, r²SCAN DFPT Γ-point phonons with their ground state (16 atoms, 280 k-points): 2.0 min on 16 vCPUs (AMD EPYC).", "pydefect, finite-size charge corrections, 32 runs: 2 to 8 s each on 4 vCPUs (AMD EPYC), summing to 1.8 min.", "Its runs, timed or not, include those on the perfect crystal, and the semilocal search for the defect's structures."]}}